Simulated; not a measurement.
{"formula": "CdInPS", "space_group": "R3m", "property": "piezoelectric response", "method": {"name": "r²SCAN+rVV10, from the Berry phases and stresses of strained cells, the Born charges and the vibrations at Γ, at 0 K, with the response to a field in r²SCAN", "program": "dft", "known_error": "In our tests of r²SCAN on three crystals like wurtzite, d₃₃ was 2 to 20% from the measured one, and a soft crystal's coefficients, or those whose electrons' and atoms' parts largely cancel, can be much further off."}, "notes": ["The coefficients are the independent ones of one domain, in Voigt's notation, with x along a and y in the plane of a and b. e is for a held strain, and d for a free crystal.", "The remaining notes are on the crystal's structure and ground state.", "The gap in r²SCAN+rVV10 is typically 20 to 30% too narrow, by our tests."], "caution": "Some of these results are doubtful; see the notes after them.", "structure": {"cell": {"a": 4.148, "c": 20.371}, "sites": [["Cd", "3a", 0, 0, 0], ["In", "3a", 0, 0, 0.4966], ["P", "3a", 0, 0, 0.1242], ["S", "3a", 0, 0, 0.6208]], "relaxed_in": "r²SCAN+rVV10", "starting_structure": "a calculated one, made by putting other elements into a structure from the Materials Project or the Crystallography Open Database and relaxing it with the learned potential PET-OMat"}, "values": {"largest_longitudinal_e_C_per_m2": 0.28, "largest_longitudinal_d_pC_per_N": 3.6, "largest_shear_d_pC_per_N": 5.6, "size_of_hydrostatic_d_pC_per_N": 0.6, "largest_longitudinal_g_mV_m_per_N": 37.7, "largest_thickness_coupling_k2_percent": 0.7, "largest_shear_thickness_coupling_k2_percent": 1.2, "largest_clamped_film_e31f_C_per_m2": 0.2, "largest_harvesting_figure_GPa": 0.4, "e_C_per_m2": {"e15": -0.11, "e22": -0.14, "e31": -0.08, "e33": 0.28}, "d_pC_per_N": {"d15": -3.4, "d22": -1.9, "d31": -1.5, "d33": 3.6}, "elastic_constants_GPa": {"C11": 108, "C12": 48.9, "C13": 43.0, "C33": 114, "C44": 21.0, "C14": -9.5}}, "ground_state": {"method": "r²SCAN+rVV10", "program": "dft", "energy_above_hull_meV_per_atom": 12, "magnetic_order": "none"}, "notes_on_the_results": {"notes": ["The longitudinal e is largest in size along c, at +0.28 C/m². Of that, −0.81 comes from the electrons with the atoms held, and +1.09 from the atoms' shifts, to which the vibration at 267 cm⁻¹ (53% S, 24% P and 18% In, by kinetic energy) gives +1.06.", "A plate's most nearly longitudinal thickness vibration has a coupling k² of up to 0.7%, with the plate's normal along c. Along it, the static permittivity with the cell held is 10.6, and the stiffness against stretching is 114 GPa. A shear thickness vibration's k² is up to 1.2%, with the normal along (x, y, z) = (0.00, 0.58, 0.81). Its motion is along (x, y, z) = (0.00, 0.82, −0.58), with an e of 0.20 C/m² in size and a stiffness at zero field of 35.4 GPa. The static permittivity along that normal is 10.7.", "In a film that its substrate holds in the plane, the transverse coefficient e₃₁,f, which is the charge on its faces for a stretch in the plane, is up to 0.20 C/m² in size, with the film's normal along (x, y, z) = (0.00, 0.94, 0.35). With that normal, e₃₁,f is +0.20 C/m² for a stretch along (x, y, z) = (0.00, −0.35, 0.94), against +0.18 for one across that. Of the +0.20, −0.71 comes from the electrons with the atoms held, and +0.91 from the atoms' shifts. The harvesting figure e₃₁,f²/ε is up to 0.4 GPa, with the normal along (x, y, z) = (0.00, 0.94, 0.35), where the film's relative permittivity is 10.8.", "In size, the largest longitudinal d is 3.6 pC/N, along c. The largest voltage coefficient g of a plate with electrodes on its faces, which is d over the free crystal's permittivity, both along its normal, is 37.7 mV m/N, along c. The largest shear coefficient of any cut is 5.6 pC/N in size, with the field along (x, y, z) = (0.00, 0.57, 0.82), and the shear in a plane that contains the field. The hydrostatic coefficient, which is the polarisation that an equal pressure on all sides gives, is 0.6 pC/N in size. For a field along the polar axis, in whichever sense gives the larger result, the least of the three principal strain coefficients is −1.5 pC/N.", "The electrons' and the atoms' parts largely cancel, so e and the figures that follow from it are rough."]}, "run_times": {"this_property": ["r²SCAN+rVV10 finite-difference Γ-point phonons with their ground state (4 atoms, 256 k-points): 16 s on 16 vCPUs (AMD EPYC).", "r²SCAN DFPT permittivity and Born charges with their ground state (4 atoms, 256 k-points, 864-point k-mesh for the density and further k-points of its own for the field's response): 66 s on 4 vCPUs (AMD EPYC).", "r²SCAN+rVV10 single point with Berry-phase polarisation, 5 runs (4 atoms, 8×8×8 k-mesh): 25 to 42 s each on 4 vCPUs (AMD EPYC), summing to 3.1 min.", "Together these used 21 vCPU-minutes."]}}